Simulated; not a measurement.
{"formula": "Sr5Zr3F22", "space_group": "P2_12_12", "property": "band gap under pressure", "method": {"name": "r²SCAN, from cells of slightly less and more volume with the shape and atoms relaxed, at 0 K", "program": "dft", "known_error": "In our tests of r²SCAN on nine mostly stiff crystals without moments, the gap's dE/d ln V was on average 1.0 eV from the measured one and its dE/dP 7 meV per GPa, though a soft crystal's error per GPa can be many times that."}, "notes": ["The remaining notes are on the crystal's structure and ground state.", "The gap of a halide in r²SCAN is typically 25 to 35% too narrow, by our tests."], "caution": "Some of these results are doubtful; see the notes after them.", "values": {"gap_slope_with_pressure_meV_per_GPa": 6.3, "gap_slope_with_log_volume_eV": -0.48, "least_direct_gap_slope_with_log_volume_eV": -0.47, "hydrostatic_bulk_modulus_GPa": 77.4}, "structure": {"cell": {"a": 7.643, "b": 10.334, "c": 10.256}, "sites": [["Sr", "2a", 0, 0, 0.0216], ["Sr", "2a", 0, 0, 0.461], ["Sr", "2b", 0, 0.5, 0.9371], ["Sr", "4c", 0.2358, 0.7058, 0.2529], ["Zr", "2b", 0, 0.5, 0.5386], ["Zr", "4c", 0.2463, 0.788, 0.7751], ["F", "4c", 0.0112, 0.7987, 0.8759], ["F", "4c", 0.0281, 0.3425, 0.1237], ["F", "4c", 0.0639, 0.158, 0.2923], ["F", "4c", 0.0672, 0.8471, 0.635], ["F", "4c", 0.088, 0.3895, 0.3702], ["F", "4c", 0.0906, 0.6104, 0.7073], ["F", "4c", 0.2121, 0.3916, 0.6005], ["F", "4c", 0.2139, 0.6069, 0.4735], ["F", "4c", 0.2163, 0.9832, 0.8313], ["F", "4c", 0.2369, 0.8873, 0.1143], ["F", "4c", 0.2409, 0.1541, 0.0737]], "relaxed_in": "r²SCAN", "starting_structure": "a measured one from the Crystallography Open Database"}, "ground_state": {"method": "r²SCAN", "program": "dft", "energy_above_hull_meV_per_atom": 0, "band_gap_eV": 6.26, "magnetic_order": "none"}, "notes_on_the_results": {"notes": ["With 2% less and more volume (steps of 0.02 in ln V), and the shape and atoms relaxed, the pressure changes by +1.62 and −1.47 GPa, which is a bulk modulus of 77.4 GPa. Each 1% of volume changes a by 0.21%, b by 0.30% and c by 0.49%.", "The r²SCAN gap changes by +10 meV when squeezed and by −9 meV when stretched, so dE/d ln V is −0.48 eV and dE/dP is 6.3 meV per GPa.", "The gap stays direct, so the least direct gap has nearly the same slope.", "A slope of under 1 eV in the volume is within the method's error, so even its sign is unsure."]}, "run_times": {"this_property": ["r²SCAN relaxation in a fixed cell, 6 runs (60 atoms, 54 k-points): from 58 s (2 steps) to 2.4 min (5 steps) on 16 vCPUs (AMD EPYC), summing to 9.3 min.", "r²SCAN single point with band energies, 3 runs (60 atoms, 3×3×3 k-mesh, bands at 20 k-points): 28 to 34 s each on 16 vCPUs (AMD EPYC), summing to 94 s.", "Together these used 2.9 vCPU-hours."]}}